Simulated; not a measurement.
{"formula": "Pd5In2Ga", "space_group": "Pbam", "property": "electric field gradients and quadrupole couplings", "method": {"name": "r²SCAN", "program": "our DFT code", "known_error": "In our tests on 74 crystals, 83 quadrupole couplings of various elements lay typically 10% from the measured ones, and within 25% four times in five, though small ones can be far off."}, "notes": ["The gradients are for atoms at rest. Vzz is the tensor's principal value of largest size. A coupling is the size of eQVzz/h, for the isotope's tabulated quadrupole moment Q (Stone, IAEA, INDC(NDS)-0833, 2021). A site's number counts its element's sites in the structure's order.", "Spin–orbit coupling is left out, which can move the gradients at and beside In. In our tests it moved some heavy elements' by next to nothing, and Bi's in Bi₂Se₃ by over half."], "caution": "Some of these results are doubtful; see the notes after them.", "structure": {"cell": {"a": 5.584, "b": 10.923, "c": 4.194}, "sites": [["Pd", "2a", 0, 0, 0], ["Pd", "4g", 0.0703, 0.2658, 0], ["Pd", "4h", 0.1814, 0.5991, 0.5], ["In", "4h", 0.1647, 0.8545, 0.5], ["Ga", "2c", 0, 0.5, 0]], "relaxed_in": "r²SCAN", "starting_structure": "a calculated one from the Alexandria database"}, "values": {"sites": {"Pd1": {"Vzz_1e21_V_per_m2": -6.24, "asymmetry": 0.58, "isotope": "105Pd", "quadrupole_coupling_size_MHz": 99.6, "highest_NQR_line_MHz": 28.3}, "Pd2": {"Vzz_1e21_V_per_m2": -5.77, "asymmetry": 0.44, "isotope": "105Pd", "quadrupole_coupling_size_MHz": 92.1, "highest_NQR_line_MHz": 26.7}, "Pd3": {"Vzz_1e21_V_per_m2": -2.47, "asymmetry": 0.41, "isotope": "105Pd", "quadrupole_coupling_size_MHz": 39.4, "highest_NQR_line_MHz": 11.5}, "In": {"Vzz_1e21_V_per_m2": 4.08, "asymmetry": 0.37, "isotope": "115In", "quadrupole_coupling_size_MHz": 76.2, "highest_NQR_line_MHz": 12.6}, "Ga": {"Vzz_1e21_V_per_m2": 6.07, "asymmetry": 0.35, "Vzz_axis": "at 79° to its shortest bond (to Pd)", "isotope": "69Ga", "quadrupole_coupling_size_MHz": 25.1, "highest_NQR_line_MHz": 12.8}}}, "ground_state": {"method": "r²SCAN", "program": "our DFT code", "energy_above_hull_meV_per_atom": 0, "magnetic_order": "none"}, "notes_on_the_results": {"notes": ["By Löwdin's projections, Ga's p orbital along the axis of Vzz holds 0.66 electrons, and the two across it 0.78 each on average. These counts move charge from anions to cations, so they compare only between sites with like neighbours, and to about 0.03 electron. In our tests an imbalance of under 0.2 electron followed the gradient poorly.", "The gradient at Pd1, Pd2 and Pd3 is what is left of large parts that cancel. In our repeats of gradients over 0.3 × 10²¹ V/m² that passed our other checks, our DFT code's and VASP's sizes differed by over a quarter at 3 of 36 sites of Pd and 12 of 55 of Pt.", "At Pd1, Pd2, Pd3 and In, a coarser mesh of k-points may change the gradient by up to a quarter, or by 0.04 × 10²¹ V/m² where it is small."]}, "run_times": {"this_property": ["Our DFT code, r²SCAN single point with electric field gradients, 2 runs (16 atoms): 15 s (378 k-points) and 20 s (704 k-points) on 16 vCPUs (AMD EPYC).", "Our DFT code, r²SCAN single point (16 atoms, 378 k-points): 40 s on 16 vCPUs (Intel Xeon).", "Together these used 20 vCPU-minutes."]}}